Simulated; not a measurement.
{"formula": "Co2Cu", "space_group": "P-3m1", "property": "orbital make-up of the electronic states", "method": {"name": "r²SCAN, with Löwdin's projections of the states", "program": "our DFT code", "known_error": "In our tests on 61 crystals, our DFT code and VASP agreed within 0.05 eV on a centre and 1 point on a share nine times in ten, but another choice of orbitals often changes a share by 10 to 60% of itself, and typically moves a centre by 0.1 eV, or by 0.3 for an early metal's d and 0.7 for a metal's p."}, "notes": ["Our DFT code projects the states on free atoms' orbitals, made orthogonal by Löwdin's method, and our own script averages over energy, so counts and shares are approximate.", "A shell's centre is the mean energy of the middle 80% of its filled states, over all its element's atoms, and its marks are the means around their 10% and 90% points. Its count includes its share of the bonds, so a formally empty shell has one too.", "Energies are from the Fermi level, and states are counted down to −12 eV. A shell may have gaps between its marks, so its centre is a mean and needn't be a level. Weight in a distant band can pull a mark far out, and the centre too.", "Densities of states are of both spins, and are converged to about 5%, except beside narrow peaks and in dips. Those at the Fermi level are averaged over about 0.1 eV, so beside a steep edge they take in its tail.", "The rest of the states lies in shells that aren't named, such as most elements' outer s, or in no orbital, as between the atoms. Most metals' empty p shells aren't projected on, so their neighbours' counts and shares take in part of that weight.", "The remaining notes are on the crystal's structure and ground state.", "r²SCAN puts the magnetic metals Cr, Fe and Co too low in energy beside many of their compounds, so one that has been made can seem unstable, most of all where that element is among its competing phases.", "r²SCAN can give a metal moments that are too large, or that the real one lacks, and can choose the wrong order."], "structure": {"cell": {"a": 2.482, "c": 6.177}, "sites": [["Co", "2d", "1/3", "2/3", 0.3419], ["Cu", "1a", 0, 0, 0]], "relaxed_in": "r²SCAN", "starting_structure": "a calculated one from the Alexandria database"}, "values": {"filled_shells": {"Co 3d": {"electrons_per_atom": 7.8, "centre_eV": -2.7, "lower_mark_eV": -4.9, "upper_mark_eV": -0.8}, "Cu 3d": {"electrons_per_atom": 9.8, "centre_eV": -3.17, "lower_mark_eV": -4.7, "upper_mark_eV": -1.7}}, "states_at_the_fermi_level_per_eV_per_atom": 0.51, "mean_states_per_eV_per_atom_in_ranges_from_the_fermi_level": {"−1.5 to 0 eV": 1.06, "−0.3 to 0 eV": 0.6, "0 to 0.3 eV": 0.56, "0 to 1.5 eV": 0.85}, "shares_at_the_fermi_level_percent": {"Co 3d": 69, "Cu 3d": 8, "the rest": 22}, "states_at_the_fermi_level_per_eV_per_atom_of_its_element": {"Co 3d": 0.53, "Cu 3d": 0.13}}, "ground_state": {"method": "r²SCAN", "program": "our DFT code", "energy_above_hull_meV_per_atom": 90, "magnetic_order": "ferromagnetic"}, "notes_on_the_results": {"notes": ["Within 1.5 eV of the Fermi level the density of states, per eV and atom and averaged over about 0.1 eV, is highest (1.81) at the lower end of that range. Within 1.5 eV of the Fermi level it is lowest (0.51) at the Fermi level."]}, "run_times": {"this_property": ["Our DFT code, r²SCAN single point with density of states (3 atoms, 1,536 k-points, 9,900-point k-mesh for the density of states, spin-polarised): 29 s on 4 vCPUs (AMD EPYC)."]}}